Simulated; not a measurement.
{"formula": "CaSiO3", "space_group": "C2/c", "property": "point defect", "of": {"defect": "Cl on O's site", "site": ["O", "8f", 0.1452, 0.1491, 0.1936]}, "method": {"name": "r²SCAN supercell at one k-point, searched from several starting structures in PBEsol, relaxed in VASP, given its energies by single points in our DFT code, corrected for its size, and set against HSE06's band edges", "program": "VASP 6.6.1 for the supercells' structures, with our DFT code for their energies, our DFT code for the band edges and the permittivity, and pydefect 0.10.1 for the correction", "known_error": "Twenty donors' levels were 0.15 eV from measured ones on average, but the seven deeper than 0.1 eV were 0.4 off and the worst 1.4; formation energies were 0.5 eV off for Schottky and Frenkel pairs, nearly all in halides, and a like calculation of neutral oxygen vacancies was 0.8 eV off. All those tests but the oxygen vacancies' had VASP's energies for the supercells, and not our DFT code's. The cells weren't relaxed again in our DFT code, which would usually change the energies only slightly. A capture's relaxation and emission peak are more sensitive to that."}, "notes": ["The remaining notes are on the crystal's structure and ground state.", "A real form can lie above another if it is made at high pressure or temperature. DFT can also misrank two forms, as r²SCAN puts rutile above anatase, and hcp Co above bcc.", "The gap in r²SCAN is typically 20 to 30% too narrow, by our tests."], "caution": "The crystal's structure or ground state is in some doubt; see the notes after the results.", "values": {"host_band_gap_eV": 6.54, "stable_charges": [1, -1], "transition_levels": [{"charges": "+1/-1", "above_valence_band_eV": 4.73, "below_conduction_band_eV": 1.81}], "formation_energy_with_fermi_level_at_valence_band_top_eV": {"+1": -1.91, "0": 3.31, "-1": 7.55}, "formation_energy_with_fermi_level_in_mid_gap_eV": 1.36, "growth_for_these_energies": {"favours_the_defect": "most", "chemical_potentials_from_elements_at_0_K_eV": {"Cl": -2.82, "O": -4.53}, "in_equilibrium_with": ["elemental Si", "solid SiO₂ from the Materials Project", "solid Ca₂SiO₃Cl₂ from the Materials Project"]}, "capture_of_a_carrier": {"charge_before": -1, "captures": "hole", "zero_phonon_line_eV": 4.25, "relaxation_energy_eV": 2.08, "mean_phonon_energy_meV": 61, "huang_rhys_factor": null, "classical_barrier_to_nonradiative_capture_eV": 0.56, "emission_peak_if_radiative_eV": 2.16, "emission_width_at_300_K_eV": 0.92}}, "structure": {"cell": {"a": 6.826, "b": 11.846, "c": 19.59, "beta": 90.65}, "sites": [["Ca", "4a", 0, 0, 0], ["Ca", "4e", 0, 0.0045, 0.25], ["Ca", "4e", 0, 0.3288, 0.25], ["Ca", "4e", 0, 0.6578, 0.25], ["Ca", "8f", 0.0111, 0.3355, 0.5004], ["Si", "8f", 0.0933, 0.1703, 0.6279], ["Si", "8f", 0.2016, 0.2027, 0.1222], ["Si", "8f", 0.2066, 0.4615, 0.1249], ["O", "8f", 0.0517, 0.0574, 0.8739], ["O", "8f", 0.0561, 0.2815, 0.8748], ["O", "8f", 0.1096, 0.3327, 0.1237], ["O", "8f", 0.1452, 0.1491, 0.1936], ["O", "8f", 0.1523, 0.1546, 0.0479], ["O", "8f", 0.1547, 0.4876, 0.6974], ["O", "8f", 0.1581, 0.4849, 0.5524], ["O", "8f", 0.1911, 0.1721, 0.7022], ["O", "8f", 0.2009, 0.1703, 0.5565]], "relaxed_in": "r²SCAN", "starting_structure": "a measured one from the Crystallography Open Database"}, "ground_state": {"method": "r²SCAN", "program": "our DFT code", "energy_above_hull_meV_per_atom": 17, "magnetic_order": "none"}, "notes_on_the_results": {"notes": ["Charges from +1 to −1 were calculated, in a supercell of 180 atoms whose images lie 11.8 Å apart. There, at one mean-value k-point, away from Γ, VASP relaxed 13 defect structures with PBEsol, and then, with r²SCAN, the best at each charge that the defect held. A relaxation stops, often at its first step in the second functional, once it is predicted to gain under 4 meV more in the first or 8 meV in the second, and that gain is counted. One that runs out of steps may have up to 50 meV left. The size correction (after Kumagai and Oba) uses a static permittivity of 7.6 to 10.1 by axis. Of three sites it is on the one that is lowest at a charge of +1, by 0.22 and 1.51 eV in PBEsol. Its other charges were started only there, and on another site its levels may differ. Of the nine sites that O has, only three were calculated.", "Aligned by the mean electrostatic potential, HSE06's valence-band top lies 0.79 eV below r²SCAN's, and its conduction-band bottom 0.30 eV above r²SCAN's, whose gap is 5.45 eV with the supercell's settings. Unless it is said below, a deep level stays put while those edges move, so its depth changes by that edge's shift.", "The formation energies and levels are from single points in our DFT code with r²SCAN, at the same k-point, on the structures that VASP relaxed: the perfect cell's and the defect's at charges of +1, 0 and −1. The elements' energies are our DFT code's too, as the chemical potentials are. The structures, the spins, the orbitals that decide which states count and the relaxation that follows a capture are VASP's. So are r²SCAN's own gap and band edges above, and the energy by which the perfect crystal traps a carrier, which therefore compares only roughly with the energies here.", "The level (+1/−1) takes more than one electron at once (negative U), and there the charge 0 lies 0.48 eV higher.", "At a charge of +1, it has 1 Si at 2.05 Å and 3 Ca at 2.59 to 2.98 Å, where O had 1 Si at 1.59 Å and 3 Ca at 2.27 to 2.65 Å. At a charge of −1, it has 3 Ca at 2.64 to 2.72 Å, 6 O at 2.76 to 3.03 Å and 3 Si at 3.00 to 3.15 Å, where O had 1 Si at 1.59 Å, 3 Ca at 2.27 to 2.65 Å and 2 O at 2.99 Å (of which 1 Si is now 3.57 Å away), and lies 2.2 Å off the site, and 3 O atoms have moved 0.7 Å away from the defect's site.", "At a charge of −1 the defect can capture a hole from the valence-band top, which frees 4.25 eV. The atoms then move, by 10.4 amu^½ Å in mass-weighted distance, and give 2.08 eV to phonons, so the emission peaks at 2.16 eV. Of that relaxation, 0.35 eV is the correction for the cell's size, mostly for the ions' polarisation beyond it. The motion and its forces are only those within the cell. By the forces that set off that motion, the phonons' mean energy is 61 meV, and so the Huang–Rhys factor is 34. That makes the band 0.84 eV wide at half its height in the cold, and 0.92 eV at 300 K. The two states' parabolas cross 0.56 eV up, which is the classical barrier to capture without light. Any error in HSE06's gap passes into these energies. This capture is at the level (0/−1), 4.25 eV above the valence-band top and 2.29 eV below the conduction-band bottom. That isn't among the levels above, since the state at a charge of 0 misses being stable by 0.48 eV where it comes nearest. In that state, with one unpaired electron and 69% of the atoms' spin on one Si and one O, it has 1 Si at 2.53 Å, 3 Ca at 2.58 to 2.67 Å and 5 O at 2.91 to 3.00 Å, where O had 1 Si at 1.59 Å, 3 Ca at 2.27 to 2.65 Å and 4 O at 2.58 to 3.00 Å, and lies 0.8 Å off the site. Stiff modes rule the phonons' mean energy, and far softer ones the atoms' motion, so that Huang–Rhys factor can't be trusted. The hole is taken from its band's edge, though by this method it first traps itself in this crystal, by 1.05 eV, which would lower the zero-phonon line by as much. In our tests in GaN, this method's emission peaks were 0.15 to 0.9 eV too low.", "Cl₂ and O₂ are taken as no richer than at 1000 K and 1 bar, and all else is at 0 K. With the Fermi level less than 1.91 eV above the valence-band top its energy is below zero, so it would form until it had pushed the Fermi level back. The supercell's shape and volume were held, and the strain around this Cl reaches its images, so the formation energies may be too high or too low.", "At a charge of −1 it has moved so far that it is really an interstitial beside a vacancy. Only the nearest neighbours are listed, so longer bonds may be left out. HSE06 often makes so wide a gap too narrow, by a few tenths of an eV or, in the widest, by over 2 eV, so levels may lie further from one edge or both than is given, and one just inside the true gap may be missed. The edges' error also passes into the formation energies of charged states, and of those with a shallow or localised carrier.", "The remaining notes are on the crystal's structure and ground state.", "The crystal lies 17 meV per atom above another structure of this formula, a measured one (COD 9005777) in space group P-1."]}, "run_times": {"this_property": ["Our DFT code, r²SCAN single point (60 atoms, 12 k-points): 9 s on 16 vCPUs (AMD EPYC).", "Our DFT code, r²SCAN single point, 4 runs (180 atoms, 1 k-point): from 84 s (charged cell) to 11 min (spin-polarised) on 4 vCPUs (Intel Xeon), summing to 19 min.", "Our DFT code, HSE06 single point (60 atoms, 9 k-points): 1.7 min on 32 vCPUs (AMD EPYC).", "Our DFT code, r²SCAN single point with band energies (60 atoms, 30 k-points, bands at 4 k-points): 29 s on 16 vCPUs (AMD EPYC).", "Our DFT code, r²SCAN DFPT Γ-point phonons, permittivity and Born charges with their ground state (60 atoms, 12 k-points, further k-points of its own for the field's response): 4.5 min on 16 vCPUs (AMD EPYC).", "pydefect, finite-size charge corrections, 13 runs: 2 to 4 s each on 4 vCPUs (AMD EPYC), summing to 45 s.", "Its runs, timed or not, include those on the perfect crystal, and any on an element, but not those behind its hull of competing phases."]}}